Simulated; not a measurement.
{"formula": "Ba3AlAs3", "space_group": "Pnma", "property": "spin–orbit splittings at the band edges", "method": {"name": "r²SCAN with spin–orbit coupling", "program": "dft", "known_error": "In our tests on 11 semiconductors with no atom heavier than tellurium, r²SCAN's split-off energies were typically 5% under the measured ones (in Carrier and Wei, arXiv:cond-mat/0403409), while its gaps are usually too narrow, and its spin splittings have had only one test against measurement (Sakano et al., arXiv:1205.3005)."}, "notes": ["The bands, and so the gap, were made self-consistent with spin–orbit coupling, with no atom moved.", "The crystal has an inversion, which with time reversal keeps every level twofold, so no band's spins are split."], "caution": "The crystal's structure or ground state is in some doubt; see the notes after the results.", "values": {"r²SCAN_gap_without_the_coupling_eV": 0.74, "r²SCAN_gap_with_the_coupling_eV": 0.68, "valence_top_at": "Γ", "conduction_bottom_at": "Γ", "valence_spin_splitting_meV": 0, "valence_spin_splitting_coefficient_α_eV_Å": 0, "conduction_spin_splitting_meV": 0, "conduction_spin_splitting_coefficient_α_eV_Å": 0}, "structure": {"cell": {"a": 13.871, "b": 4.534, "c": 14.203}, "sites": [["Ba", "4c", 0.0851, 0.25, 0.1058], ["Ba", "4c", 0.2768, 0.25, 0.3009], ["Ba", "4c", 0.3686, 0.25, 0.9969], ["Al", "4c", 0.0591, 0.25, 0.7061], ["As", "4c", 0.032, 0.25, 0.342], ["As", "4c", 0.0829, 0.25, 0.8792], ["As", "4c", 0.224, 0.25, 0.6292]], "relaxed_in": "r²SCAN+rVV10", "starting_structure": "a guess, made by putting other elements into another crystal's structure, and relaxing or resizing it with learned potentials"}, "ground_state": {"method": "r²SCAN+rVV10", "program": "dft", "energy_above_hull_meV_per_atom": 35, "magnetic_order": "none"}, "notes_on_the_results": {"notes": ["Without the coupling, neither edge is a threefold level that lies clear of the other bands, so no split-off energy is given.", "The remaining notes are on the crystal's structure and ground state.", "The crystal lies 35 meV per atom above another structure of this formula, a measured one (COD 1540502) in space group Cmce.", "At its size, the gap in r²SCAN+rVV10 is typically 20 to 40% too narrow, by our tests, and can be under half the real one."]}, "run_times": {"this_property": ["r²SCAN single point (28 atoms, 12 k-points): 54 s on 4 vCPUs (Intel Xeon).", "r²SCAN single point (28 atoms, 60 k-points): 11 s on 16 vCPUs (Intel Xeon).", "r²SCAN single point with band energies, 2 runs (28 atoms, 32 k-points): 28 s (bands at 4 k-points) and 39 s (bands at 62 k-points) on 16 vCPUs.", "r²SCAN+SOC single point with band energies (28 atoms, 20 k-points, with a search for the band edges over many further k-points): 72 s on 16 vCPUs (Intel Xeon).", "Together these used 44 vCPU-minutes."]}}